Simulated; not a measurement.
{"formula": "KTiPSe5", "space_group": "C2/m", "property": "Seebeck coefficient against doping and temperature", "of": {"carriers": "electrons"}, "method": {"name": "Boltzmann equation at a constant relaxation time, on HSE06's bands with spin–orbit coupling, as our own script fitted them to its levels and r²SCAN's", "program": "The DFT code and BoltzTraP2 26.3.1", "known_error": "In our only tests with gaps over 1 eV in r²SCAN, on three oxides and TiCoSb, whose gaps reach 2.2 eV, it fell short of all 14 measured coefficients, typically by a third. Our checks add no k-points between the lines that a note describes, so a value can occasionally be off by several times what they show, above all where many bands cross near an edge, as in a supercell."}, "notes": ["Each mass is that of one parabolic band with as many electrons and the same conductivity or Seebeck coefficient.", "While one sign of carrier conducts, the coefficient depends on how the relaxation time changes with energy, and not on its length. The second set of values has scattering in proportion to the density of states, which in doped crystals missed measurements by more, nearly always falling short, and sometimes had the wrong sign.", "The highest power factor is sought among the dopings of 10¹⁷ to 10²¹ per cm³ that give the coefficient the carriers' own sign, and leave the Fermi level within 0.5 eV of the gap.", "Doping only moves the Fermi level in the static crystal's bands, which is crude at 10²¹ per cm³. Phonon drag and polarons are left out, and whether the crystal can be so doped or so heated isn't calculated."], "caution": "Some of these results are doubtful; see the notes after them.", "values": {"net_doping_per_cm3": [1e+18, 1e+19, 1e+20, 1e+21], "seebeck_coefficient_microvolt_per_K": {"300 K": [-616, -418, -223, -42], "600 K": [-670, -471, -273, -69], "900 K": [-694, -496, -297, -92]}, "seebeck_coefficient_with_scattering_by_density_of_states_microvolt_per_K": {"300 K": [-576, -379, -192, -50], "600 K": [-654, -456, -260, -67], "900 K": [-683, -485, -287, -82]}, "seebeck_coefficient_by_axis_microvolt_per_K": {"best conducting": {"300 K": [-622, -424, -228, -47], "600 K": [-675, -477, -278, -72], "900 K": [-697, -499, -300, -92]}, "second": {"300 K": [-586, -388, -188, 52], "600 K": [-621, -422, -221, 0], "900 K": [-651, -454, -254, -62]}, "third": {"300 K": [-564, -366, null, null], "600 K": [null, null, null, null], "900 K": [null, null, null, null]}}, "conductivity_over_relaxation_time_1e18_per_ohm_m_s": {"300 K": [0.019, 0.19, 1.8, 13], "600 K": [0.015, 0.15, 1.5, 11], "900 K": [0.012, 0.12, 1.2, 8.8]}, "conductivity_over_relaxation_time_by_axis_1e18_per_ohm_m_s": {"best conducting": {"300 K": [0.049, 0.49, 4.8, 37], "600 K": [0.04, 0.4, 3.9, 31], "900 K": [0.033, 0.33, 3.2, 25]}, "second": {"300 K": [0.0073, 0.073, 0.68, 2.0], "600 K": [0.0041, 0.041, 0.38, 1.5], "900 K": [0.0026, 0.026, 0.25, 1.3]}, "third": {"300 K": [0.0011, 0.01, null, null], "600 K": [null, null, null, null], "900 K": [null, null, null, null]}}, "undoped_seebeck_coefficient_microvolt_per_K": {"900 K": -114}, "undoped_seebeck_coefficient_with_scattering_by_density_of_states_microvolt_per_K": {"900 K": -353}, "undoped_seebeck_coefficient_by_axis_microvolt_per_K": {"best conducting": {"900 K": -645}, "second": {"900 K": 995}, "third": {"900 K": 288}}, "undoped_conductivity_over_relaxation_time_1e18_per_ohm_m_s": {"900 K": 0.00042}, "undoped_conductivity_over_relaxation_time_by_axis_1e18_per_ohm_m_s": {"best conducting": {"900 K": 0.0008}, "second": {"900 K": 0.00034}, "third": {"900 K": 0.00012}}, "undoped_carriers_of_each_sign_per_cm3": {"900 K": 2e+16}, "fermi_level_above_the_conduction_band_bottom_eV": {"300 K": [-0.12, -0.06, 0.0, 0.12], "600 K": [-0.3, -0.18, -0.06, 0.11], "900 K": [-0.49, -0.32, -0.13, 0.09]}, "conductivity_mass_in_electron_masses": {"300 K": [1.5, 1.5, 1.5, 2.1], "600 K": [1.9, 1.9, 1.9, 2.6], "900 K": [2.4, 2.4, 2.4, 3.2]}, "seebeck_mass_in_electron_masses": {"300 K": [2.6, 2.6, 2.5, 1.4], "600 K": [2.0, 2.0, 1.9, 1.2], "900 K": [1.6, 1.6, 1.5, 1.1]}, "highest_power_factor_over_relaxation_time_1e10_W_per_m_K2_s": {"300 K": 9.8, "600 K": 13, "900 K": 13}, "doping_at_that_power_factor_per_cm3": {"300 K": 2e+20, "600 K": 3e+20, "900 K": 3e+20}, "seebeck_coefficient_at_that_power_factor_microvolt_per_K": {"300 K": -175, "600 K": -189, "900 K": -196}, "gap_of_these_bands_eV": 1.63}, "structure": {"cell": {"a": 18.388, "b": 7.361, "c": 6.582, "beta": 98.51}, "sites": [["K", "4i", 0.229, 0, 0.2269], ["Ti", "4g", 0, 0.2243, 0], ["P", "4i", 0.3631, 0, 0.7822], ["Se", "4i", 0.0622, 0, 0.8162], ["Se", "4i", 0.2447, 0, 0.7362], ["Se", "4i", 0.4143, 0, 0.1137], ["Se", "8j", 0.0861, 0.2591, 0.3412]], "relaxed_in": "r²SCAN+rVV10", "starting_structure": "a calculated one from the Materials Project"}, "ground_state": {"method": "r²SCAN+rVV10", "program": "dft", "energy_above_hull_meV_per_atom": 0, "magnetic_order": "none"}, "notes_on_the_results": {"notes": ["The bands are r²SCAN's, corrected by a fit to HSE06's own levels at 34 k-points. Near the edges the fit misses a point that is left out of it by about 5 meV, on average.", "The bands have a gap of 1.63 eV, against a gap of 1.05 eV in r²SCAN with spin–orbit coupling.", "Within 0.3 eV of their bottom, the conduction bands have minima at the zone-boundary point k = (1, 0, 0) (one valley). Here k is in the reciprocal axes of the conventional cell. Valleys with a barrier of under 15 meV between them count as one. Where two bands cross, the interpolation can make the crossing look like a valley.", "The sums count the calculated bands' states within 1.2 eV of the band edges, with BoltzTraP2's limit on the Fermi function's argument (fd._FD_XMAX) set to 60. For the second set, our script finds the mean squared velocity at each energy in bins of 0.005 meV, on up to eight randomly shifted k-meshes.", "BoltzTraP2 interpolated the bands from 438 k-points that symmetry leaves distinct, and misses further points near the edges by about 1 meV. The crystal's lattice planes lie up to 9.1 Å apart, so each k-point near a band edge was put on a line of 12 across the zone, at right angles to those planes. As a check, the sums were repeated with lines of half as many, and with a Fourier series that is smoother from one line to the next, each time with other random shifts. That changes the given tables of Seebeck coefficients and conductivities by 3% or less, with a coefficient's size taken as at least 86 μV/K and at most 500. The values along an axis are null wherever it conducts under 2% as well as the best, since the fit's errors of a few meV can exceed the bands' own dispersion along it.", "The undoped values hang on the gap, and the coefficient above all on the assumption that electrons and holes have the same relaxation time. At 900 K they hold only for a perfect crystal, since a real one's defects can outnumber so few carriers. At 300 and 600 K so few carriers cross the gap that they aren't given.", "The values without an axis are for grains of all orientations side by side. In so low a symmetry the axes are the conductivity's principal ones, which are found anew at each doping and temperature. It can conduct under 5% as well along the second and along the third as it does at best, so the coefficient there is of little use.", "The remaining notes are on the crystal's structure and ground state.", "At its size, the gap in r²SCAN+rVV10 is typically 20 to 40% too narrow, by our tests, and can be under half the real one."]}, "run_times": {"this_property": ["r²SCAN single point (16 atoms, 24 k-points): 10 s on 4 vCPUs (AMD EPYC).", "r²SCAN single point (16 atoms, 90 k-points): 9 s on 16 vCPUs (AMD EPYC).", "r²SCAN single point with band energies, 2 runs (16 atoms, 24 k-points): 13 s (bands at 39 k-points) and 17 s (bands at 75 k-points) on 16 vCPUs (AMD EPYC).", "r²SCAN single point with band energies (16 atoms, 24 k-points, bands at 15 k-points): 28 s on 4 vCPUs (Intel Xeon).", "r²SCAN+SOC single point with band energies, 11 runs (16 atoms, 24 k-points): from 12 s (bands at 5 k-points) to 5.9 min (bands at 67 k-points) on 16 vCPUs, summing to 17 min.", "Gaussian-process model of a hybrid's correction to the bands, 3 runs: 1 to 2 s each on 4 vCPUs (Intel Xeon), summing to 5 s.", "HSE06+SOC single point with band energies, 4 runs (16 atoms, 9 k-points, light settings): from 73 s (bands at 6 k-points) to 2.9 min (bands at 9 k-points) on 32 vCPUs (AMD EPYC), summing to 8.5 min.", "BoltzTraP2, band interpolation and Boltzmann transport, 3 runs (16 atoms, 14 bands): from 12 s to 12 s (both of those: 438 irreducible k-points) on 4 vCPUs (AMD EPYC), summing to 36 s.", "BoltzTraP2, band interpolation and search for valleys (16 atoms, 14 bands, 175 irreducible k-points): 3 s on 4 vCPUs (AMD EPYC).", "Together these used 9.3 vCPU-hours."]}}